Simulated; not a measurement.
{"formula": "VRh2Zn", "space_group": "P4/mmm", "property": "optical response and colour of a metal", "method": {"name": "r²SCAN", "program": "dft", "known_error": "In our tests on 21 metals, its reflectance near 633 nm missed the measured one by 4 percentage points in the median, but by 19 to 28 in copper, TiN and AuAl₂, and in an earlier test by 38 in VN."}, "notes": ["The spectrum is that of independent particles, without local fields or spin–orbit coupling. The free electrons' damping isn't calculated, but taken as 0.1 eV. The transitions between bands are smeared by 0.1 eV, and their lifetimes, which would smooth peaks and dips, are left out.", "A reflectance is a flat surface's at normal incidence, and the colour is that of its mirror reflection in daylight. They and ε are means over polarisations. The film is free-standing and has that mean ε, and the sunlight is AM1.5G. The sphere is far smaller than the wavelength, and a value for a range is a mean over photon energy.", "These are the figures of the magnetic order that is given, and can change much with that order. The plasma energy and colour can be far off if the moments are false.", "The lowest plasmon is taken as the first energy at which ε₁ rises through zero with an ε₂ under 2, or under 5 if that zero is sharp. The strongest peak of energy loss can lie far higher. Over 8 eV ε₁ often grazes zero, so the plasmon can be many eV wide, and another zero could have counted. Its energy hasn't been tested against measurement.", "The remaining notes are on the crystal's structure and ground state.", "r²SCAN can give a metal moments that are too large, or that the real one lacks, and can choose the wrong order."], "caution": "The crystal's structure or ground state is in some doubt; see the notes after the results.", "values": {"unscreened_plasma_energy_of_free_electrons_eV": 3.74, "polarisation_of_plasmon_and_onset": "none, as they are those of the mean ε", "lowest_plasmon_eV": 13.75, "interband_onset_eV": null, "reflectance_percent": {"450 nm": 58, "550 nm": 61, "633 nm": 61, "650 nm": 61}, "permittivity_at_633_nm": {"ε1": 4.5, "ε2": 36}, "interband_ε2": {"0.5 eV": 60, "0.75 eV": 46, "1 eV": 42, "1.25 eV": 33, "1.5 eV": 31, "2 eV": 35, "3 eV": 24, "5 eV": 8.8}, "colour_CIELAB": {"L*": 82, "a*": -1, "b*": 2, "C*": 2}, "sunlight_absorbed_by_an_opaque_piece_percent": 39, "daylight_through_a_10_nm_film_percent": 13, "width_of_hyperbolic_range_eV": 0.0, "absorption_of_a_small_sphere_in_water_um2_per_um3": {"400 to 700 nm": 9.5, "700 to 1350 nm": 3.6}, "mean_interband_ε2_from_800_to_2500_nm": 42}, "structure": {"cell": {"a": 4.121, "c": 3.175}, "sites": [["V", "1a", 0, 0, 0], ["Rh", "2e", 0, 0.5, 0.5], ["Zn", "1c", 0.5, 0.5, 0]], "relaxed_in": "r²SCAN", "starting_structure": "a calculated one from the Open Quantum Materials Database"}, "ground_state": {"method": "r²SCAN", "program": "dft", "energy_above_hull_meV_per_atom": 60, "magnetic_order": "ferromagnetic", "kind_of_order_is_decided_in_this_method": false}, "notes_on_the_results": {"notes": ["The free electrons' plasma energy is 3.74 eV (3.7 across c and 3.8 along c). The mean ε₁ first rises through zero at 0.67 eV, but with an ε₂ of 56 that is too damped to count as a plasmon. The lowest zero that is sharp, or has little loss, is the plasmon at 13.75 eV.", "The mean ε₂ of the transitions between bands is already over 1 at 0.3 eV, the lowest energy that is looked at, so no onset is given. A clear window, in which it stays under 1 just above the plasmon, is looked for only where the plasmon lies under 5 eV.", "At 633 nm, depending on the polarisation, it reflects 62% across c and 59% along c, a contrast of 3 points.", "The absorption of a small sphere of it in water has no strong, clear peak between 0.5 and 5 eV, but rises to 61 μm² per μm³ by 5 eV. The sphere's plasmon needs ε₁ near −3.5 and a small ε₂.", "From 2.10 eV to 2.88 eV, ε₁ is negative for one polarisation and positive for another, and that is the widest of several such stretches. But to count as hyperbolic it has to be larger in size than ε₂ in both, and no such range is 0.05 eV wide. Within that stretch it comes nearest at 2.64 eV, where ε is −5.2 + 23i across c and 5.5 + 26i along c.", "The remaining notes are on the crystal's structure and ground state.", "Another structure of this formula, one from Alexandria in space group P4/mmm too but with its atoms arranged differently, lies 40 meV per atom below the crystal.", "The magnetic order is undecided, since the lowest states are too close to rank with confidence."]}, "run_times": {"this_property": ["r²SCAN single point with independent-particle optics (4 atoms, 3,888 k-points, 972-point k-mesh for the optics, 66 bands, k·p interpolation between the k-points, spin-polarised): 2.1 min on 4 vCPUs (Intel Xeon)."]}}